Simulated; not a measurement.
{"formula": "RbKMnF4", "space_group": "I4mm", "property": "refractive index and optical absorption", "method": {"name": "r²SCAN+U by independent particles, moved to HSE06's gap, without excitons, local fields, phonons or spin–orbit coupling", "program": "dft", "known_error": "We have no test on magnets, and in our tests on 54 other crystals with direct gaps over 1.2 eV, it missed the refractive index measured below the gap by 3% on average."}, "notes": ["In a magnet one shift for all transitions is crude, and those within an ion's own shell, which colour many such crystals, are missing.", "The onsets share the error of HSE06's gap. We have no test on such salts of divalent manganese, and in our tests on ten ionic halides without moments, to which it gave 4 to 6 eV, HSE06 was 1.1 to 2.6 eV narrower than the measured band gap.", "The remaining notes are on the crystal's structure and ground state.", "In our tests on five chlorides and bromides, the gap in r²SCAN with a U was up to 1.5 eV too narrow. We have tested no fluoride, whose gap may be several eV too narrow.", "r²SCAN+U can choose the wrong magnetic order, or give one to a crystal that really has none."], "structure": {"cell": {"a": 4.206, "c": 13.549}, "sites": [["Rb", "2a", 0, 0, 0], ["K", "2a", 0, 0, 0.2915], ["Mn", "2a", 0, 0, 0.6474], ["F", "2a", 0, 0, 0.4902], ["F", "2a", 0, 0, 0.8022], ["F", "4b", 0, 0.5, 0.1508]], "relaxed_in": "r²SCAN+U (U = 1.7 eV on Mn)", "starting_structure": "a calculated one from the Alexandria database"}, "values": {"refractive_index_at_long_wavelengths": 1.45, "electronic_permittivity": 2.11, "refractive_index_at_589_nm": 1.46, "birefringence_at_long_wavelengths": 0.001, "birefringence_at_589_nm": 0.002, "abbe_number": 80, "onset_of_direct_absorption_at_1_per_μm_eV": 6.6, "onset_above_band_gap_eV": 1.7, "onset_of_direct_absorption_at_10_per_μm_eV": 7.62, "direct_absorption_at_589_nm_per_μm": 0, "efficiency_of_an_ideal_solar_cell_0.5_μm_thick_by_direct_absorption_percent": 0.0}, "ground_state": {"method": "r²SCAN+U", "program": "dft", "energy_above_hull_meV_per_atom": 9, "magnetic_order": "antiferromagnetic"}, "notes_on_the_results": {"notes": ["Every transition is moved up by 1.03 eV, which makes the least direct gap 4.99 eV, as in HSE06. The band gap in HSE06 is 4.89 eV, and without phonons nothing is absorbed between the two.", "The transition across r²SCAN+U's least direct gap is forbidden or nearly so: its Kane energy 2|p|²/m is under 0.01 eV. The first transition at that point whose mean Kane energy is 1 eV or more lies 3.00 eV higher.", "Direct absorption that is under 1 per μm, but can still matter in a thick piece, begins at the least direct gap of 4.99 eV.", "Some polarisation reaches 1 per μm at 6.08 eV, and at 6.79 eV all of them do, a spread of 0.71 eV. By axis, it is first reached at 6.79 eV across c and 6.08 eV along c. In between, the strongest absorption falls back to 1.3 per μm, at 6.78 eV.", "Up to 12 eV, the mean ε₂, smoothed by 0.1 eV, has peaks of 0.69 at 7.9 eV, 1.4 at 9.9 eV and 1.3 at 11.2 eV."]}, "run_times": {"this_property": ["HSE06 single point with band energies (14 atoms, 24 k-points, bands at 3 k-points, spin-polarised): 37 s on 16 vCPUs (Intel Xeon).", "r²SCAN+U single point with independent-particle optics (14 atoms, 200 k-points, 100-point k-mesh for the optics, 120 bands, k·p interpolation between the k-points, spin-polarised): 34 s on 16 vCPUs (Intel Xeon).", "r²SCAN+U single point with independent-particle optics (14 atoms, 200 k-points, 1 k-point for the optics, 37 empty bands, spin-polarised): 32 s on 16 vCPUs (Intel Xeon).", "Together these used 27 vCPU-minutes."]}}